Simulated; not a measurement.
{"material": "amorphous Mg₀.₆Sr₀.₄O₀.₆₁N₀.₂₆ on GaN", "family": "amorphous insulators on GaN and silicon carbide", "design": {"channel": "GaN", "host": "Mg", "guest": "Sr", "share": 0.4, "nitrogen": 0.3}, "what": "one cell of amorphous Mg₀.₆Sr₀.₄O₀.₆₁N₀.₂₆", "formula": "Mg39Sr26N18O38", "method": "Quenched from the melt with the learned potential PET-MAD, which also gave the vibrations, and relaxed with its cell in r²SCAN (our DFT code). The gap with vibrations is from one snapshot, so its difference from the gap at rest is noisy. A gap is at Γ. It passes over one filled level for every 20 anions, and up to as many empty ones that are spread over fewer than ten atoms. The optical permittivity is from r²SCAN in VASP.", "check_against_measurements": {"summary": "Barriers for holes were compared with 18 photoemission values from three groups, mostly of simple oxides on GaN. A change of insulator within one group's values was 0.63 eV off, against 1.03 eV for predicting no change, but among the metal oxides alone it was hardly better than predicting no change. Barriers for electrons failed the same check (1.6 eV off, no better than no change), and oxynitrides, the interface's own dipole and the other properties are unchecked.", "properties": {"barrier for holes": {"bar": "missed, with an error in a change of 0.63 eV, where 0.5 was allowed and predicting no change gives 1.03", "least_change_taken_as_resolved": "0.65 eV"}}, "failed": {"barrier for electrons": "an error in a change of 1.63 eV, against a bar of 0.50 and 1.60 for predicting no change"}}, "known_limit": "Against 12 measured cases on GaN and SiC, ten of this method's conduction edges were within about 0.8 eV, as often high as low. MgO's was about 3 eV too low, and that of an oxide of Al and Ti 1.5 eV too high. So a change in the barrier for electrons between insulators was no better than predicting none.", "caveats": ["By our own rule, a cell is partly crystallised if its cations' strongest Bragg peak is over half a perfect crystal's. Glassy ones have 0.15 to 0.4 of it, and some lie between.", "The hybrid's gaps of these glasses can miss those of real films by about 2 eV either way. Silica's is 9.9 eV against a measured 8.9 (Afanas'ev and Stesmans, 2000), and MgO's barriers on GaN are 2.3 eV for holes and 0.1 for electrons, against a measured 1.2 and 2.8 (Supardan and colleagues, 2019)."], "quench_ps": 13.8, "partly_crystallised": false, "density_g_cm3": 3.645, "optical_permittivity_zz": 3.967, "gap_ev": {"r2scan": 1.55, "hse06": 2.224, "dielectric_dependent_pbe0": 2.946, "dielectric_dependent_pbe0_with_vibrations": 2.722}, "cations": {"Mg": {"anions_around": 3.974, "median_bond_angstrom": 2.053}, "Sr": {"anions_around": 5.5, "median_bond_angstrom": 2.597}}, "largest_force_left_ev_angstrom": 0.043, "structure_from_learned_potential": {"lattice_angstrom": [[12.333, 0.0, 0.0], [0.0, 12.333, 0.0], [0.0, 0.0, 12.333]], "sites_fractional": [["N", 0.8215, 0.1955, 0.2331], ["O", 0.296, 0.0089, 0.4017], ["N", 0.7728, 0.5246, 0.1696], ["O", 0.0856, 0.3003, 0.9069], ["N", 0.6501, 0.0176, 0.0878], ["O", 0.812, 0.6442, 0.4051], ["O", 0.0698, 0.8061, 0.8783], ["Mg", 0.7434, 0.8951, 0.1498], ["Sr", 0.5179, 0.9237, 0.3994], ["Sr", 0.387, 0.6011, 0.1126], ["Sr", 0.6785, 0.4878, 0.8369], ["N", 0.9023, 0.9434, 0.139], ["O", 0.4451, 0.4104, 0.198], ["N", 0.7751, 0.1138, 0.4481], ["Mg", 0.4541, 0.0522, 0.7246], ["N", 0.0949, 0.7072, 0.55], ["Mg", 0.7892, 0.2592, 0.8659], ["Mg", 0.5019, 0.2894, 0.2948], ["Sr", 0.2578, 0.1511, 0.9354], ["Sr", 0.9133, 0.7935, 0.2917], ["O", 0.8377, 0.8991, 0.8751], ["Mg", 0.2057, 0.3748, 0.0011], ["Sr", 0.5343, 0.3917, 0.534], ["Mg", 0.139, 0.9473, 0.864], ["Mg", 0.1152, 0.5078, 0.1768], ["Sr", 0.2636, 0.6098, 0.4287], ["Mg", 0.1402, 0.0176, 0.3942], ["Sr", 0.3032, 0.9141, 0.0543], ["Sr", 0.1691, 0.6416, 0.9097], ["Mg", 0.3677, 0.8307, 0.8154], ["Mg", 0.9036, 0.0678, 0.3171], ["Mg", 0.3513, 0.2893, 0.7297], ["Sr", 0.9862, 0.5609, 0.4494], ["O", 0.2217, 0.5181, 0.0582], ["Sr", 0.7189, 0.654, 0.6009], ["Sr", 0.9374, 0.0789, 0.5839], ["Mg", 0.6706, 0.9268, 0.9456], ["O", 0.2894, 0.754, 0.1787], ["O", 0.4947, 0.9736, 0.5893], ["N", 0.1207, 0.8691, 0.3074], ["Mg", 0.9387, 0.5455, 0.8083], ["N", 0.158, 0.4579, 0.33], ["Mg", 0.6087, 0.8888, 0.6784], ["N", 0.6156, 0.0128, 0.8017], ["Sr", 0.7304, 0.3422, 0.1228], ["Mg", 0.0634, 0.8457, 0.4719], ["Sr", 0.6646, 0.1402, 0.6258], ["O", 0.4033, 0.109, 0.0529], ["N", 0.6903, 0.7712, 0.0136], ["Mg", 0.9791, 0.178, 0.833], ["Mg", 0.1423, 0.741, 0.2131], ["O", 0.4526, 0.5379, 0.4329], ["Mg", 0.773, 0.2747, 0.3833], ["Mg", 0.4901, 0.6855, 0.4005], ["O", 0.871, 0.4006, 0.406], ["O", 0.001, 0.4024, 0.117], ["O", 0.0231, 0.6464, 0.1847], ["Sr", 0.0018, 0.3161, 0.2966], ["Mg", 0.0628, 0.9699, 0.1771], ["O", 0.4095, 0.9438, 0.2171], ["Sr", 0.4507, 0.6173, 0.664], ["Mg", 0.9731, 0.4049, 0.9579], ["Mg", 0.7703, 0.5028, 0.3304], ["O", 0.8633, 0.4033, 0.8439], ["O", 0.4074, 0.7809, 0.9595], ["N", 0.2965, 0.9878, 0.7832], ["Sr", 0.9656, 0.8166, 0.7141], ["Mg", 0.2887, 0.3761, 0.2477], ["Mg", 0.9452, 0.9951, 0.9743], ["Sr", 0.2261, 0.3518, 0.5005], ["O", 0.0652, 0.1105, 0.2873], ["O", 0.2271, 0.2808, 0.1251], ["O", 0.3033, 0.3495, 0.8697], ["Sr", 0.5629, 0.1394, 0.9395], ["Mg", 0.7848, 0.0165, 0.7821], ["O", 0.8358, 0.1665, 0.7344], ["O", 0.6365, 0.3822, 0.3483], ["Mg", 0.6865, 0.7274, 0.3489], ["O", 0.9711, 0.5694, 0.9639], ["Mg", 0.6606, 0.6176, 0.099], ["O", 0.6042, 0.7598, 0.4835], ["O", 0.8454, 0.6654, 0.7651], ["Mg", 0.1792, 0.0802, 0.6842], ["Sr", 0.5182, 0.8111, 0.1328], ["O", 0.0486, 0.0487, 0.7729], ["O", 0.6127, 0.5025, 0.6553], ["Sr", 0.4144, 0.1354, 0.4817], ["N", 0.5658, 0.6609, 0.2521], ["Mg", 0.5427, 0.7038, 0.9136], ["O", 0.7777, 0.9349, 0.6335], ["N", 0.8794, 0.1537, 0.9635], ["Mg", 0.51, 0.0582, 0.1635], ["N", 0.4749, 0.2196, 0.6608], ["Mg", 0.7397, 0.7602, 0.8388], ["Sr", 0.2904, 0.8737, 0.5792], ["Sr", 0.0348, 0.1981, 0.0896], ["N", 0.5918, 0.7443, 0.7597], ["O", 0.0945, 0.5219, 0.7661], ["N", 0.5296, 0.1318, 0.3088], ["O", 0.6514, 0.3109, 0.9348], ["O", 0.3498, 0.283, 0.3667], ["O", 0.122, 0.9919, 0.5537], ["Mg", 0.9181, 0.5431, 0.1158], ["Mg", 0.7766, 0.9433, 0.4694], ["Mg", 0.2969, 0.8666, 0.3078], ["Mg", 0.688, 0.1023, 0.2998], ["O", 0.3678, 0.7799, 0.4233], ["Mg", 0.156, 0.3732, 0.7776], ["O", 0.292, 0.7178, 0.7325], ["N", 0.5452, 0.5567, 0.985], ["Sr", 0.9187, 0.757, 0.9996], ["Sr", 0.2997, 0.1281, 0.2331], ["O", 0.7194, 0.8832, 0.3146], ["Sr", 0.4699, 0.3826, 0.9942], ["Mg", 0.1799, 0.6168, 0.6627], ["Mg", 0.536, 0.5037, 0.2955], ["O", 0.1997, 0.2469, 0.6785], ["N", 0.1232, 0.0156, 0.0227], ["Mg", 0.8, 0.0986, 0.0976], ["O", 0.278, 0.5015, 0.6033], ["O", 0.9311, 0.9323, 0.4335]]}, "structure_after_r2scan": {"lattice_angstrom": [[12.387, -0.375, -0.15], [-0.375, 12.587, 0.132], [-0.15, 0.132, 11.951]], "sites_fractional": [["N", 0.8246, 0.1973, 0.2118], ["O", 0.2934, 0.9998, 0.4089], ["N", 0.7663, 0.522, 0.1545], ["O", 0.096, 0.3071, 0.8923], ["N", 0.6428, 0.0167, 0.0969], ["O", 0.7929, 0.6235, 0.4082], ["O", 0.0724, 0.8106, 0.8557], ["Mg", 0.7471, 0.8947, 0.1333], ["Sr", 0.5089, 0.9178, 0.4093], ["Sr", 0.3791, 0.5934, 0.1213], ["Sr", 0.6992, 0.5141, 0.8702], ["N", 0.9, 0.9614, 0.14], ["O", 0.441, 0.4042, 0.1967], ["N", 0.7916, 0.0895, 0.4234], ["Mg", 0.4555, 0.0572, 0.7267], ["N", 0.1033, 0.6955, 0.5536], ["Mg", 0.7969, 0.2795, 0.8421], ["Mg", 0.5059, 0.2791, 0.2927], ["Sr", 0.2533, 0.1541, 0.928], ["Sr", 0.9002, 0.7839, 0.2937], ["O", 0.8561, 0.9139, 0.8606], ["Mg", 0.2239, 0.372, 0.9866], ["Sr", 0.5688, 0.394, 0.5598], ["Mg", 0.136, 0.9546, 0.8503], ["Mg", 0.1172, 0.5023, 0.1797], ["Sr", 0.2473, 0.6053, 0.4484], ["Mg", 0.1392, 0.0124, 0.3968], ["Sr", 0.3039, 0.9138, 0.0333], ["Sr", 0.1745, 0.6652, 0.9314], ["Mg", 0.4177, 0.8194, 0.8083], ["Mg", 0.9021, 0.0727, 0.2874], ["Mg", 0.3625, 0.2764, 0.7288], ["Sr", 0.9705, 0.5586, 0.4433], ["O", 0.2124, 0.5061, 0.0506], ["Sr", 0.6943, 0.672, 0.6198], ["Sr", 0.9283, 0.0611, 0.5825], ["Mg", 0.6019, 0.9251, 0.9497], ["O", 0.2499, 0.7395, 0.1152], ["O", 0.4898, 0.9739, 0.5929], ["N", 0.115, 0.867, 0.3038], ["Mg", 0.9395, 0.5707, 0.8151], ["N", 0.1749, 0.4444, 0.3286], ["Mg", 0.6068, 0.903, 0.6831], ["N", 0.6127, 0.023, 0.8065], ["Sr", 0.7938, 0.3467, 0.0841], ["Mg", 0.0641, 0.8294, 0.4735], ["Sr", 0.6705, 0.1233, 0.6019], ["O", 0.4058, 0.1199, 0.0491], ["N", 0.6926, 0.7785, 0.0184], ["Mg", 0.9854, 0.1924, 0.8168], ["Mg", 0.1318, 0.7394, 0.211], ["O", 0.4381, 0.5166, 0.4543], ["Mg", 0.7765, 0.2601, 0.3623], ["Mg", 0.477, 0.6702, 0.4156], ["O", 0.8689, 0.3909, 0.3916], ["O", 0.9945, 0.4058, 0.1135], ["O", 0.0218, 0.6272, 0.2267], ["Sr", 0.0144, 0.3106, 0.3104], ["Mg", 0.0621, 0.971, 0.1729], ["O", 0.3962, 0.9362, 0.2115], ["Sr", 0.4312, 0.5674, 0.7529], ["Mg", 0.0169, 0.4376, 0.942], ["Mg", 0.7572, 0.4873, 0.3215], ["O", 0.8744, 0.4224, 0.8563], ["O", 0.4594, 0.8322, 0.9677], ["N", 0.296, 0.0004, 0.7759], ["Sr", 0.9516, 0.8259, 0.6966], ["Mg", 0.2882, 0.3626, 0.2383], ["Mg", 0.9518, 0.0063, 0.9674], ["Sr", 0.2776, 0.3676, 0.4956], ["O", 0.0673, 0.1067, 0.287], ["O", 0.2259, 0.2725, 0.1123], ["O", 0.3257, 0.3543, 0.8625], ["Sr", 0.5692, 0.1549, 0.9371], ["Mg", 0.7833, 0.0466, 0.8161], ["O", 0.836, 0.1815, 0.7138], ["O", 0.6274, 0.3791, 0.3601], ["Mg", 0.6751, 0.7095, 0.3525], ["O", 0.9809, 0.5952, 0.9763], ["Mg", 0.6454, 0.6118, 0.1137], ["O", 0.5959, 0.7602, 0.4786], ["O", 0.8341, 0.6818, 0.7849], ["Mg", 0.1823, 0.0867, 0.6717], ["Sr", 0.5289, 0.816, 0.1632], ["O", 0.0542, 0.0678, 0.7661], ["O", 0.6077, 0.5157, 0.6938], ["Sr", 0.4124, 0.1322, 0.4815], ["N", 0.5482, 0.6423, 0.2588], ["Mg", 0.5572, 0.7144, 0.9325], ["O", 0.7539, 0.9377, 0.6239], ["N", 0.8736, 0.1522, 0.9405], ["Mg", 0.5002, 0.0569, 0.1642], ["N", 0.4879, 0.2212, 0.6573], ["Mg", 0.7373, 0.7959, 0.8443], ["Sr", 0.2831, 0.868, 0.5966], ["Sr", 0.0328, 0.2085, 0.0804], ["N", 0.5772, 0.7656, 0.7713], ["O", 0.0913, 0.5241, 0.7956], ["N", 0.5377, 0.1245, 0.3156], ["O", 0.6646, 0.3222, 0.9262], ["O", 0.3497, 0.263, 0.3514], ["O", 0.1126, 0.9786, 0.5547], ["Mg", 0.9195, 0.5501, 0.1213], ["Mg", 0.7715, 0.9221, 0.4574], ["Mg", 0.2869, 0.8727, 0.3152], ["Mg", 0.688, 0.0889, 0.2745], ["O", 0.3579, 0.7679, 0.4128], ["Mg", 0.1784, 0.392, 0.7548], ["O", 0.3025, 0.7136, 0.7583], ["N", 0.5225, 0.5651, 0.9786], ["Sr", 0.923, 0.771, 0.9844], ["Sr", 0.2887, 0.1219, 0.2211], ["O", 0.7153, 0.8575, 0.2989], ["Sr", 0.4858, 0.3798, 0.003], ["Mg", 0.1747, 0.6194, 0.6856], ["Mg", 0.519, 0.4897, 0.3126], ["O", 0.2157, 0.2481, 0.6629], ["N", 0.1224, 0.0181, 0.0171], ["Mg", 0.7959, 0.0975, 0.0797], ["O", 0.2574, 0.4939, 0.6432], ["O", 0.9139, 0.8643, 0.4734]]}, "run_times": ["r²SCAN and HSE06 on the channel's crystal in our DFT code (4 atoms): 11 s on 16 vCPUs (Intel Xeon).", "melt, quench and vibrations of the glass with PET-MAD, 6 runs (121 atoms): 2,590 to 3,122 s each on 4 vCPUs (AMD EPYC).", "r²SCAN relaxation of the glass in our DFT code, 6 runs (121 atoms): 208 to 707 s each on 16 vCPUs (Intel Xeon).", "levels of the glass in our DFT code, once with HSE06 and twice with dielectric-dependent PBE0, 6 runs (121 atoms): 624 to 1,468 s each on 16 vCPUs (Intel Xeon).", "melt and quench of the insulator on the channel with PET-MAD, 10 runs (303 atoms): 765 to 2,216 s each on 16 vCPUs (AMD EPYC, Intel Xeon).", "r²SCAN relaxation of the stack in our DFT code, 10 runs (393 atoms): 577 to 1,870 s each on 16 vCPUs (Intel Xeon)."]}